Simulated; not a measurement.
{"film": "amorphous Ga–Zn oxide (Ga:Zn = 1:5)", "defect": "one added H", "method": "Plane-wave PAW DFT in VASP 6.6.1, with the potentials In_d, Ga_d_GW, Zn, O and H, at 450 eV, in a periodic amorphous cell of about 72 metal atoms, made self-consistent at the one k-point (¼, ¼, ¼). Each run begins with a rough one in PBEsol, which in a charged cell gives a BRMIX warning, as it starts from neutral atoms. Every run is a single point at a structure that r²SCAN relaxed in our DFT code, in a cell that a learned potential had quenched. A defect's structure is a minimum from a search about one site. It needn't be the lowest there, nor its charge the stable one. The cell has one defect for about 100 O, and a uniform background cancels any charge. Its O are matched to the perfect film's by the least movement, which also names any vacant site, and a distance from the defect is from the nearest of that site and its H. r²SCAN and LAK are meta-GGAs, and HSE06 is a screened hybrid. A quadrupole coupling, as NMR sees it, is C_Q = eQV_zz/h, where V_zz is the largest principal value in size of the electric field gradient at the nucleus, with the atoms at rest and no spin. η is that tensor's asymmetry, from 0 to 1, and near 1 the sign of C_Q means little. Q is 2.85783 for ²H, −25.58 for ¹⁷O, 772 for ¹¹⁵In, 107 for ⁷¹Ga and 122 for ⁶⁷Zn, in mb (Pyykkö, Mol. Phys. 116, 1328, 2018), the last good to 8%. The cores are frozen, so their polarisation is left out. The atoms described are any H, any hydroxyl's O, the nearest metal to any H on metal and, where electrons are trapped, the nearby metal or pair of metals whose spheres gain most s electrons in r²SCAN. Beside an H, those must also match the metals that hold the electrons in our DFT code. If that leaves no O or no metal, the most changed one is added, which is that within 4 Å whose 1s level the defect moves most, up or down. In, Ga and Zn count as bonded to O within 2.65, 2.35 and 2.5 Å, and to H within 2.45, 2.2 and 2.25, and H to O within 1.3.", "film's_making": "The film is modelled by 7 cubic, periodic and stoichiometric cells of 150 atoms, with no surface and no hydrogen of their own. A learned potential cooled each from a melt, at 30 K/ps from 1,900 to 700 K, at no pressure. Most compositions were cooled more slowly, but those like this one then tend to crystallise. 1 more of this film's cells was dropped for beginning to crystallise. r²SCAN relaxed the cells to zero pressure, though a cube keeps a shear stress of about 1 GPa, and aged them: it put a vacancy (neutral, and +2) or a proton at each O, or a hydride beside each metal atom, relaxed, undid that and relaxed again, and kept any form that was over 0.04 eV lower with no O–O or metal–metal bond. A wider search can still find lower ones. A sputtered or ALD film isn't made so, and its structure may differ.", "known_errors": "Against PySCF's r²SCAN with all electrons in 11 small molecules, the gradients at In, Ga and Zn were on average 10 to 12% too small with the usual potentials, and 2 to 4% with semicore ones, which free the next s and p shells. With either they were about 4% too small at O, and 3% too large at H. In four cells of amorphous InGaZnO₄, semicore potentials raised In's by 10%, Ga's by 9% and Zn's by 4%. No value here is corrected for that. In five defects' cells with the usual potentials, a cutoff of 600 eV or four k-points moved an element's in r²SCAN by under 1% on average. No larger cell was tried, and no second code has repeated a film.", "lab_check": "Against seven measured couplings of Zn, Ga and O in crystalline oxides and hydroxides, r²SCAN's median miss was 20%, which misses our bar of 15%, LAK's 20% and HSE06's 18%. r²SCAN's were 20 to 26% too small at three Ga, 43% at the one Zn, and up to 17% too large at three O. With semicore potentials, which we tried afterwards, its median miss was 18%. We found none at In or H, or in a film.", "series": "Quadrupole couplings: added H atoms in amorphous Ga–Zn oxide (Ga:Zn = 1:5)", "cell": {"name": "cell 5, site 116", "atoms_with_no_defect": "Ga12 Zn60 O78", "side_Å": 12.34, "film's_density_g/cm³": 5.27}, "charge": "+1", "hydrogen_is": "a hydroxyl", "atoms_within_4_Å_of_the_defect_or_described_below,_by_their_numbers_in_this_cell,_xyz_in_Å": "H 150: 0.00 0.00 0.00; O 137: 0.58 0.81 -0.19; O 84: -0.64 -1.39 0.50; Ga 7: 2.34 0.19 -0.56; Zn 50: 0.30 1.82 1.60; Zn 18: 0.44 -2.25 -0.95; Ga 2: -0.03 -1.39 2.22; Zn 21: -0.79 2.34 -1.12; O 125: 0.28 0.35 2.85; O 93: 2.34 -1.67 -0.50; O 142: 0.10 -1.40 -2.64; Zn 70: -2.50 -1.79 0.32; Ga 1: -1.49 -0.49 -2.79; O 116: -0.80 1.25 -2.89; O 91: -2.56 0.82 1.88; O 78: -2.77 -0.92 -1.57; O 112: -0.60 3.24 0.71; Zn 49: 0.95 0.27 -3.34; O 114: 2.50 0.74 -2.34; O 120: 1.60 -2.19 2.36; O 127: -2.76 2.25 -0.82; Zn 37: -2.47 2.53 1.13; O 131: 3.65 0.76 0.53", "nuclei": [{"nucleus": "²H of atom 150", "is": "a hydroxyl's H", "neighbours_(and_how_many_O_each_metal_has)": "nearest O at 1.012 and 1.61 Å; its O has Ga at 1.90 Å (4 O), Zn at 2.08 Å (4 O), Zn at 2.26 Å (5 O)", "C_Q_MHz": {"r²SCAN": 0.165, "LAK": 0.162, "HSE06": 0.165}, "η": {"r²SCAN": 0.07, "LAK": 0.07, "HSE06": 0.07}}, {"nucleus": "¹⁷O of atom 137", "is": "a hydroxyl's O", "neighbours_(and_how_many_O_each_metal_has)": "Ga at 1.90 Å (4 O), Zn at 2.08 Å (4 O), Zn at 2.26 Å (5 O); H at 1.012 Å", "from_the_defect_Å": 1.01, "in_the_perfect_film": "Ga at 1.83 Å (4 O), Zn at 1.94 Å (4 O), Zn at 1.98 Å (5 O)", "moved_from_there_Å": 0.25, "in_the_perfect_film_in_r²SCAN": {"C_Q_MHz": -4.94, "η": 0.77}, "C_Q_MHz": {"r²SCAN": 4.24, "LAK": 4.27, "HSE06": 4.34}, "η": {"r²SCAN": 0.89, "LAK": 0.99, "HSE06": 0.88}}, {"nucleus": "⁷¹Ga of atom 7", "is": "the most changed metal within 4 Å", "neighbours": "O at 1.80, 1.85, 1.88 and 1.90 Å; nearest metal Zn at 3.07 Å", "from_the_defect_Å": 2.41, "in_the_perfect_film": "O at 1.82, 1.83, 1.88 and 1.91 Å; nearest metal Zn at 2.96 Å", "moved_from_there_Å": 0.16, "in_the_perfect_film_in_r²SCAN": {"C_Q_MHz": -16.5, "η": 0.67}, "C_Q_MHz": {"r²SCAN": -14.0, "LAK": -14.1, "HSE06": -14.7}, "η": {"r²SCAN": 0.86, "LAK": 0.86, "HSE06": 0.87}}], "other_atoms_within_4_Å": {"columns": "the atom (and its neighbours), its distance from the defect in Å, C_Q in MHz in the perfect film in r²SCAN, the same here in r²SCAN, LAK and HSE06, and η here in r²SCAN", "rows": ["O 84 (GaZn2) 1.61 3.96 3.47 3.20 3.62 0.46", "Zn 50 (4 O) 2.44 18.3 -28.0 -28.2 -29.3 0.85", "Zn 18 (4 O) 2.48 -12.2 -20.2 -20.2 -21.1 0.71", "Ga 2 (4 O) 2.62 16.3 9.8 9.8 10.3 0.67", "Zn 21 (5 O) 2.71 -12.5 -11.4 -11.7 -11.5 0.30", "O 125 (GaZn3) 2.89 -3.31 -3.07 -2.86 -3.20 0.94", "O 93 (GaZn3) 2.92 -2.40 -2.19 -2.07 -2.32 0.39", "O 142 (GaZn2) 2.99 2.85 3.49 3.25 3.67 0.63", "Zn 70 (4 O) 3.09 -32.9 -28.8 -29.1 -30.2 0.46", "Ga 1 (4 O) 3.20 -13.7 -14.3 -14.3 -14.9 0.43", "O 116 (GaZn3) 3.25 -3.02 -2.88 -2.74 -3.03 0.36", "O 91 (Zn3) 3.28 2.77 3.44 3.10 3.62 0.09", "O 78 (GaZn3) 3.32 3.66 3.77 3.58 3.90 0.27", "O 112 (Zn4, was Zn5) 3.37 4.53 -2.43 -2.29 -2.51 0.58", "Zn 49 (4 O) 3.48 17.9 18.5 18.8 18.8 0.93", "O 114 (GaZn3) 3.51 -1.65 -2.09 -2.06 -2.17 0.34", "O 120 (Ga2Zn) 3.59 5.21 5.14 4.75 5.35 0.63", "O 127 (Zn4) 3.65 1.01 -1.39 -1.34 -1.43 0.53", "Zn 37 (4 O) 3.71 24.6 16.2 16.3 -16.5 0.97", "O 131 (GaZn2) 3.77 4.24 4.27 3.91 4.48 0.78"]}, "run_times": ["r²SCAN ground state, with core levels and field gradients, in VASP, 2 runs (150 to 151 atoms): 345 to 395 s each on 16 vCPUs (AMD EPYC).", "LAK ground state, with core levels and field gradients, in VASP (151 atoms): 346 s on 16 vCPUs (AMD EPYC).", "HSE06 ground state, with core levels and field gradients, in VASP (151 atoms): 3,091 s on 16 vCPUs (AMD EPYC)."]}